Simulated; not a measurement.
{"formula": "Sr2LaSbO6", "space_group": "R-3", "property": "spin–orbit splittings at the band edges", "method": {"name": "r²SCAN with spin–orbit coupling", "program": "dft", "known_error": "In our tests on 11 semiconductors with no atom heavier than tellurium, r²SCAN's split-off energies were typically 5% under the measured ones (in Carrier and Wei, arXiv:cond-mat/0403409), while its gaps are usually too narrow, and its spin splittings have had only one test against measurement (Sakano et al., arXiv:1205.3005)."}, "notes": ["The bands, and so the gap, were made self-consistent with spin–orbit coupling, with no atom moved.", "The crystal has an inversion, which with time reversal keeps every level twofold, so no band's spins are split.", "Coordinates of k are in the reciprocal axes of the conventional cell.", "The remaining notes are on the crystal's structure and ground state.", "The gap in r²SCAN is typically 20 to 30% too narrow, by our tests."], "caution": "The crystal's structure or ground state is in some doubt; see the notes after the results.", "structure": {"cell": {"a": 6.062, "c": 14.357}, "sites": [["Sr", "6c", 0, 0, 0.2623], ["La", "3a", 0, 0, 0], ["Sb", "3b", 0, 0, 0.5], ["O", "18f", 0.0404, 0.433, 0.2475]], "relaxed_in": "r²SCAN", "starting_structure": "a calculated one from the Open Quantum Materials Database"}, "values": {"r²SCAN_gap_without_the_coupling_eV": 4.64, "r²SCAN_gap_with_the_coupling_eV": 4.63, "valence_top_at": "zone-boundary point k = (0.5, 0, 0.5)", "conduction_bottom_at": "Γ", "valence_spin_splitting_meV": 0, "valence_spin_splitting_coefficient_α_eV_Å": 0, "conduction_spin_splitting_meV": 0, "conduction_spin_splitting_coefficient_α_eV_Å": 0}, "ground_state": {"method": "r²SCAN", "program": "dft", "energy_above_hull_meV_per_atom": 12, "magnetic_order": "none"}, "notes_on_the_results": {"notes": ["Without the coupling, neither edge is a threefold level that lies clear of the other bands, so no split-off energy is given.", "The remaining notes are on the crystal's structure and ground state.", "The crystal lies 12 meV per atom above another structure of this formula, one from the Materials Project in space group P2_1/c."]}, "run_times": {"this_property": ["r²SCAN+SOC single point with band energies (10 atoms, 4×4×4 k-mesh, with a search for the band edges over many further k-points): 10 s on 16 vCPUs (AMD EPYC)."]}}